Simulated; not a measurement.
{"series": "Responses to fields and strains: HfO2, in a cell of 32 formula units, as a (101) film", "what_changes": "the strain", "about": "These values are gathered from the members' own records, and the series may have further members that aren't given here. A pair of members is compared in the methods that have both. The methods disagree on it if two put it in opposite orders, each by more than any stated margin, and it's otherwise too close to tell if one is within that margin. Signs are counted likewise. A percentage is null where the mean size is within the margin. Agreement between methods doesn't show that they're right.", "quantities": [{"quantity": "the polar phase's static permittivity normal to the film", "methods_and_checks": ["DFT, for one domain at 0 K, from structures that the learned potential PET-MAD proposed. Each functional has its own relaxations. Against measurements, the static permittivity of stress-free cells in r²SCAN+rVV10 had errors of −31 to +145% (8 values) in HfO2 and its alloys and −11 to +27% (6 values) in ZrO2 and its alloys."], "members": [{"member": "-3%", "r²SCAN+rVV10": 21.5, "r²SCAN": 22.3, "PBEsol": 22.6, "LDA": 21.1}, {"member": "-2%", "r²SCAN+rVV10": 20.7, "r²SCAN": 21.4, "PBEsol": 21.8, "LDA": 20.5}, {"member": "-1%", "r²SCAN+rVV10": 20.2, "r²SCAN": 20.8, "PBEsol": 21.3, "LDA": 20.1}, {"member": "0%", "r²SCAN+rVV10": 20.0, "r²SCAN": 20.6, "PBEsol": 21.1, "LDA": 19.9}, {"member": "1%", "r²SCAN+rVV10": 20.1, "r²SCAN": 20.7, "PBEsol": 21.1, "LDA": 20.0}, {"member": "2%", "r²SCAN+rVV10": 20.4, "r²SCAN": 21.2, "PBEsol": 21.6, "LDA": 20.3}, {"member": "3%", "r²SCAN+rVV10": 21.9, "r²SCAN": 24.2, "PBEsol": 23.3, "LDA": 21.4}], "agreement": {"margin": 0.2, "all methods": {"on_each_member's_sign": {"agree": 7, "disagree": 0}, "on_each_pair's_order": {"agree": 16, "disagree": 0, "too_close_to_tell": 5}}, "r²SCAN against r²SCAN+rVV10": {"on_each_member's_sign": {"agree": 7, "disagree": 0}, "on_each_pair's_order": {"agree": 16, "disagree": 0, "too_close_to_tell": 5}, "mean_difference": 0.914, "mean_absolute_difference_as_percent_of_the_mean_size": 4.4, "mean_absolute_difference_in_changes_between_members_as_percent_of_their_mean_size": 63.3}, "PBEsol against r²SCAN+rVV10": {"on_each_member's_sign": {"agree": 7, "disagree": 0}, "on_each_pair's_order": {"agree": 16, "disagree": 0, "too_close_to_tell": 5}, "mean_difference": 1.14, "mean_absolute_difference_as_percent_of_the_mean_size": 5.5, "mean_absolute_difference_in_changes_between_members_as_percent_of_their_mean_size": 15.6}, "LDA against r²SCAN+rVV10": {"on_each_member's_sign": {"agree": 7, "disagree": 0}, "on_each_pair's_order": {"agree": 16, "disagree": 0, "too_close_to_tell": 5}, "mean_difference": -0.214, "mean_absolute_difference_as_percent_of_the_mean_size": 1.0, "mean_absolute_difference_in_changes_between_members_as_percent_of_their_mean_size": 21.1}}}, {"quantity": "the polar phase's e33, in C/m²", "methods_and_checks": ["DFT, for one domain at 0 K, from structures that the learned potential PET-MAD proposed. Each functional has its own relaxations. Signs are for an axis along the polarisation, as counted from the fluorite structure. This quantity wasn't checked against measurements in HfO2 or ZrO2."], "members": [{"member": "-3%", "r²SCAN+rVV10": -1.86, "r²SCAN": -1.73, "PBEsol": -1.79, "LDA": -1.96}, {"member": "-2%", "r²SCAN+rVV10": -1.66, "r²SCAN": -1.51, "PBEsol": -1.59, "LDA": -1.76}, {"member": "-1%", "r²SCAN+rVV10": -1.5, "r²SCAN": -1.36, "PBEsol": -1.44, "LDA": -1.59}, {"member": "0%", "r²SCAN+rVV10": -1.4, "r²SCAN": -1.27, "PBEsol": -1.34, "LDA": -1.47}, {"member": "1%", "r²SCAN+rVV10": -1.36, "r²SCAN": -1.28, "PBEsol": -1.3, "LDA": -1.39}, {"member": "2%", "r²SCAN+rVV10": -1.45, "r²SCAN": -1.49, "PBEsol": -1.4, "LDA": -1.41}, {"member": "3%", "r²SCAN+rVV10": -2.07, "r²SCAN": -3.09, "PBEsol": -2.1, "LDA": -1.69}], "agreement": {"margin": 0.015, "all methods": {"on_each_member's_sign": {"agree": 7, "disagree": 0}, "on_each_pair's_order": {"agree": 16, "disagree": 4, "too_close_to_tell": 1}}, "r²SCAN against r²SCAN+rVV10": {"on_each_member's_sign": {"agree": 7, "disagree": 0}, "on_each_pair's_order": {"agree": 19, "disagree": 1, "too_close_to_tell": 1}, "mean_difference": -0.0614, "mean_absolute_difference_as_percent_of_the_mean_size": 15.0, "mean_absolute_difference_in_changes_between_members_as_percent_of_their_mean_size": 120.2}, "PBEsol against r²SCAN+rVV10": {"on_each_member's_sign": {"agree": 7, "disagree": 0}, "on_each_pair's_order": {"agree": 21, "disagree": 0}, "mean_difference": 0.0486, "mean_absolute_difference_as_percent_of_the_mean_size": 3.5, "mean_absolute_difference_in_changes_between_members_as_percent_of_their_mean_size": 10.4}, "LDA against r²SCAN+rVV10": {"on_each_member's_sign": {"agree": 7, "disagree": 0}, "on_each_pair's_order": {"agree": 18, "disagree": 3}, "mean_difference": 0.00429, "mean_absolute_difference_as_percent_of_the_mean_size": 7.2, "mean_absolute_difference_in_changes_between_members_as_percent_of_their_mean_size": 54.6}}}, {"quantity": "the polar phase's d33 with its plane clamped, in pm/V", "methods_and_checks": ["DFT, for one domain at 0 K, from structures that the learned potential PET-MAD proposed. Each functional has its own relaxations. Signs are for an axis along the polarisation, as counted from the fluorite structure. This quantity wasn't checked against measurements in HfO2 or ZrO2."], "members": [{"member": "-3%", "r²SCAN+rVV10": -6.09, "r²SCAN": -7.41, "PBEsol": -6.35, "LDA": -5.16}, {"member": "-2%", "r²SCAN+rVV10": -4.83, "r²SCAN": -5.6, "PBEsol": -4.99, "LDA": -4.19}, {"member": "-1%", "r²SCAN+rVV10": -3.98, "r²SCAN": -4.5, "PBEsol": -4.07, "LDA": -3.47}, {"member": "0%", "r²SCAN+rVV10": -3.34, "r²SCAN": -3.73, "PBEsol": -3.4, "LDA": -2.92}, {"member": "1%", "r²SCAN+rVV10": -2.85, "r²SCAN": -3.19, "PBEsol": -2.88, "LDA": -2.45}, {"member": "2%", "r²SCAN+rVV10": -2.49, "r²SCAN": -2.86, "PBEsol": -2.49, "LDA": -2.06}, {"member": "3%", "r²SCAN+rVV10": -2.37, "r²SCAN": -3.3, "PBEsol": -2.34, "LDA": -1.72}], "agreement": {"margin": 0.05, "all methods": {"on_each_member's_sign": {"agree": 7, "disagree": 0}, "on_each_pair's_order": {"agree": 19, "disagree": 2}}, "r²SCAN against r²SCAN+rVV10": {"on_each_member's_sign": {"agree": 7, "disagree": 0}, "on_each_pair's_order": {"agree": 19, "disagree": 2}, "mean_difference": -0.663, "mean_absolute_difference_as_percent_of_the_mean_size": 17.9, "mean_absolute_difference_in_changes_between_members_as_percent_of_their_mean_size": 26.2}, "PBEsol against r²SCAN+rVV10": {"on_each_member's_sign": {"agree": 7, "disagree": 0}, "on_each_pair's_order": {"agree": 21, "disagree": 0}, "mean_difference": -0.0814, "mean_absolute_difference_as_percent_of_the_mean_size": 2.4, "mean_absolute_difference_in_changes_between_members_as_percent_of_their_mean_size": 7.4}, "LDA against r²SCAN+rVV10": {"on_each_member's_sign": {"agree": 7, "disagree": 0}, "on_each_pair's_order": {"agree": 21, "disagree": 0}, "mean_difference": 0.569, "mean_absolute_difference_as_percent_of_the_mean_size": 15.3, "mean_absolute_difference_in_changes_between_members_as_percent_of_their_mean_size": 13.3}}}, {"quantity": "the monoclinic phase's static permittivity normal to the film, with its long axis (when stress-free) at about 45° to the film's normal, its twofold axis in the film's plane and the normal within its acute angle", "methods_and_checks": ["DFT, for one domain at 0 K, from structures that the learned potential PET-MAD proposed. Each functional has its own relaxations. Against measurements, the static permittivity of stress-free cells in r²SCAN+rVV10 had errors of −31 to +145% (8 values) in HfO2 and its alloys and −11 to +27% (6 values) in ZrO2 and its alloys."], "members": [{"member": "-3%", "note": "In every method the monoclinic cell lies 31 to 34% of the way from the pure phase to the tetragonal phase, so its permittivity can be far from an undistorted one's.", "r²SCAN+rVV10": 19.2, "r²SCAN": 19.6, "PBEsol": 20.1, "LDA": 19.1}, {"member": "-2%", "note": "In every method the monoclinic cell lies 31 to 33% of the way from the pure phase to the tetragonal phase, so its permittivity can be far from an undistorted one's.", "r²SCAN+rVV10": 21.6, "r²SCAN": 22.4, "PBEsol": 22.1, "LDA": 20.4}, {"member": "-1%", "note": "In every method the monoclinic cell lies 31 to 33% of the way from the pure phase to the tetragonal phase, so its permittivity can be far from an undistorted one's.", "r²SCAN+rVV10": 31.0, "r²SCAN": 31.2, "PBEsol": 28.6, "LDA": 24.0}, {"member": "0%", "note": "In every method the monoclinic cell lies 27 to 33% of the way from the pure phase to another monoclinic variant or the tetragonal phase, so its permittivity can be far from an undistorted one's. The monoclinic phase's ions don't respond linearly to fields of ±1 MV/cm in r²SCAN+rVV10, so its linear values may hold only for much smaller ones.", "r²SCAN+rVV10": 129.8, "r²SCAN": 30.7, "PBEsol": 88.1, "LDA": 48.8}, {"member": "1%", "note": "In every method the monoclinic cell lies 33 to 36% of the way from the pure phase to another monoclinic variant, so its permittivity can be far from an undistorted one's.", "r²SCAN+rVV10": 30.5, "r²SCAN": 22.4, "PBEsol": 32.8}], "agreement": {"margin": 0.3, "all methods": {"on_each_member's_sign": {"agree": 5, "disagree": 0}, "on_each_pair's_order": {"agree": 7, "disagree": 2, "too_close_to_tell": 1}}, "r²SCAN against r²SCAN+rVV10": {"on_each_member's_sign": {"agree": 5, "disagree": 0}, "on_each_pair's_order": {"agree": 8, "disagree": 1, "too_close_to_tell": 1}, "mean_difference": -21.2, "mean_absolute_difference_as_percent_of_the_mean_size": 46.8, "mean_absolute_difference_in_changes_between_members_as_percent_of_their_mean_size": 90.3}, "PBEsol against r²SCAN+rVV10": {"on_each_member's_sign": {"agree": 5, "disagree": 0}, "on_each_pair's_order": {"agree": 9, "disagree": 1}, "mean_difference": -8.08, "mean_absolute_difference_as_percent_of_the_mean_size": 20.6, "mean_absolute_difference_in_changes_between_members_as_percent_of_their_mean_size": 39.6}, "LDA against r²SCAN+rVV10": {"on_each_member's_sign": {"agree": 4, "disagree": 0}, "on_each_pair's_order": {"agree": 6, "disagree": 0}, "mean_difference": -22.3, "mean_absolute_difference_as_percent_of_the_mean_size": 44.3, "mean_absolute_difference_in_changes_between_members_as_percent_of_their_mean_size": 72.8}}}, {"quantity": "the tetragonal phase's static permittivity normal to the film, with its fourfold axis at about 45° to the film's normal", "methods_and_checks": ["DFT, for one domain at 0 K, from structures that the learned potential PET-MAD proposed. Each functional has its own relaxations. Against measurements, the static permittivity of stress-free cells in r²SCAN+rVV10 had errors of −31 to +145% (8 values) in HfO2 and its alloys and −11 to +27% (6 values) in ZrO2 and its alloys."], "members": [{"member": "-2%", "r²SCAN+rVV10": 51.0, "r²SCAN": 61.0, "PBEsol": 55.5, "LDA": 43.4}, {"member": "-1%", "r²SCAN+rVV10": 55.6, "r²SCAN": 73.8, "PBEsol": 60.3, "LDA": 44.2}, {"member": "0%", "r²SCAN+rVV10": 61.1, "r²SCAN": 86.9, "PBEsol": 65.4, "LDA": 45.5}, {"member": "1%", "r²SCAN+rVV10": 62.7, "r²SCAN": 88.0, "PBEsol": 66.4, "LDA": 46.4}, {"member": "2%", "note": "In every method the tetragonal cell has distorted with the cell's own period, and only 50% of the Hf and Zr that could have eight bonds keep them. That can halve its permittivity.", "r²SCAN+rVV10": 29.8, "r²SCAN": 29.9, "PBEsol": 30.5, "LDA": 27.7}, {"member": "3%", "note": "In every method the tetragonal cell has distorted with the cell's own period, and only 0 to 25% of the Hf and Zr that could have eight bonds keep them. That can halve its permittivity.", "r²SCAN+rVV10": 23.1, "r²SCAN": 23.4, "PBEsol": 23.9, "LDA": 23.7}], "agreement": {"margin": 0.5, "all methods": {"on_each_member's_sign": {"agree": 6, "disagree": 0}, "on_each_pair's_order": {"agree": 15, "disagree": 0}}, "r²SCAN against r²SCAN+rVV10": {"on_each_member's_sign": {"agree": 6, "disagree": 0}, "on_each_pair's_order": {"agree": 15, "disagree": 0}, "mean_difference": 13.3, "mean_absolute_difference_as_percent_of_the_mean_size": 28.1, "mean_absolute_difference_in_changes_between_members_as_percent_of_their_mean_size": 71.4}, "PBEsol against r²SCAN+rVV10": {"on_each_member's_sign": {"agree": 6, "disagree": 0}, "on_each_pair's_order": {"agree": 15, "disagree": 0}, "mean_difference": 3.12, "mean_absolute_difference_as_percent_of_the_mean_size": 6.6, "mean_absolute_difference_in_changes_between_members_as_percent_of_their_mean_size": 10.7}, "LDA against r²SCAN+rVV10": {"on_each_member's_sign": {"agree": 6, "disagree": 0}, "on_each_pair's_order": {"agree": 15, "disagree": 0}, "mean_difference": -8.73, "mean_absolute_difference_as_percent_of_the_mean_size": 18.9, "mean_absolute_difference_in_changes_between_members_as_percent_of_their_mean_size": 43.4}}}, {"quantity": "the monoclinic phase's static permittivity normal to the film, with its long axis (when stress-free) at about 45° to the film's normal, its twofold axis in the film's plane and the normal within its obtuse angle", "methods_and_checks": ["DFT, for one domain at 0 K, from structures that the learned potential PET-MAD proposed. Each functional has its own relaxations. Against measurements, the static permittivity of stress-free cells in r²SCAN+rVV10 had errors of −31 to +145% (8 values) in HfO2 and its alloys and −11 to +27% (6 values) in ZrO2 and its alloys."], "members": [{"member": "2%", "r²SCAN+rVV10": 19.8, "r²SCAN": 19.9, "PBEsol": 20.5, "LDA": 19.6}, {"member": "3%", "r²SCAN+rVV10": 19.0, "r²SCAN": 19.3, "PBEsol": 19.8, "LDA": 19.0}], "agreement": {"margin": 0.2, "all methods": {"on_each_member's_sign": {"agree": 2, "disagree": 0}, "on_each_pair's_order": {"agree": 1, "disagree": 0}}, "r²SCAN against r²SCAN+rVV10": {"on_each_member's_sign": {"agree": 2, "disagree": 0}, "on_each_pair's_order": {"agree": 1, "disagree": 0}, "mean_difference": 0.2, "mean_absolute_difference_as_percent_of_the_mean_size": 1.0, "mean_absolute_difference_in_changes_between_members_as_percent_of_their_mean_size": 25.0}, "PBEsol against r²SCAN+rVV10": {"on_each_member's_sign": {"agree": 2, "disagree": 0}, "on_each_pair's_order": {"agree": 1, "disagree": 0}, "mean_difference": 0.75, "mean_absolute_difference_as_percent_of_the_mean_size": 3.9, "mean_absolute_difference_in_changes_between_members_as_percent_of_their_mean_size": 12.5}, "LDA against r²SCAN+rVV10": {"on_each_member's_sign": {"agree": 2, "disagree": 0}, "on_each_pair's_order": {"agree": 1, "disagree": 0}, "mean_difference": -0.1, "mean_absolute_difference_as_percent_of_the_mean_size": 0.5, "mean_absolute_difference_in_changes_between_members_as_percent_of_their_mean_size": 25.0}}}]}